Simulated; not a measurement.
{"formula": "MnFe2Zn6", "space_group": "C2/m", "property": "orbital make-up of the electronic states", "method": {"name": "r²SCAN, with Löwdin's projections of the states", "program": "our DFT code", "known_error": "In our tests on 61 crystals, our DFT code and VASP agreed within 0.05 eV on a centre and 1 point on a share nine times in ten, but another choice of orbitals often changes a share by 10 to 60% of itself, and typically moves a centre by 0.1 eV, or by 0.3 for an early metal's d and 0.7 for a metal's p."}, "notes": ["Our DFT code projects the states on free atoms' orbitals, made orthogonal by Löwdin's method, and our own script averages over energy, so counts and shares are approximate.", "A shell's centre is the mean energy of the middle 80% of its filled states, over all its element's atoms, and its marks are the means around their 10% and 90% points. Its count includes its share of the bonds, so a formally empty shell has one too.", "In our tests against measurement (in arXiv:1505.05245 and arXiv:2007.11150), r²SCAN put the d states of Zn and Cd 1.6 to 3.2 eV too high.", "Energies are from the Fermi level, and states are counted down to −12 eV, or −17 for Zn 3d. A shell may have gaps between its marks, so its centre is a mean and needn't be a level. Weight in a distant band can pull a mark far out, and the centre too.", "Densities of states are of both spins, and are converged to about 5%, except beside narrow peaks and in dips. Those at the Fermi level are averaged over about 0.1 eV, so beside a steep edge they take in its tail.", "The remaining notes are on the crystal's structure and ground state.", "r²SCAN puts the magnetic metals Cr, Fe and Co too low in energy beside many of their compounds, so one that has been made can seem unstable, most of all where that element is among its competing phases.", "r²SCAN can give a metal moments that are too large, or that the real one lacks, and can choose the wrong order."], "caution": "Some of these results are doubtful; see the notes after them.", "values": {"filled_shells": {"Mn 3d": {"electrons_per_atom": 5.8, "centre_eV": -2.66, "lower_mark_eV": -4.5, "upper_mark_eV": -1.0}, "Fe 3d": {"electrons_per_atom": 6.9, "centre_eV": -2.37, "lower_mark_eV": -4.2, "upper_mark_eV": -0.7}, "Zn 3d": {"electrons_per_atom": 10.0, "centre_eV": -7.79, "lower_mark_eV": -8.4, "upper_mark_eV": -7.3}}, "states_at_the_fermi_level_per_eV_per_atom": 0.32, "mean_states_per_eV_per_atom_in_ranges_from_the_fermi_level": {"−1.5 to 0 eV": 0.58, "−0.3 to 0 eV": 0.41, "0 to 0.3 eV": 0.28, "0 to 1.5 eV": 0.39}, "shares_at_the_fermi_level_percent": {"Fe 3d": 36, "Mn 3d": 14, "Zn 3d": 2, "the rest": 49}, "states_at_the_fermi_level_per_eV_per_atom_of_its_element": {"Mn 3d": 0.41, "Fe 3d": 0.52, "Zn 3d": 0.007}}, "structure": {"cell": {"a": 9.069, "b": 4.194, "c": 7.774, "beta": 125.24}, "sites": [["Mn", "2a", 0, 0, 0], ["Fe", "4i", 0.2239, 0, 0.9017], ["Zn", "4i", 0.1065, 0, 0.4401], ["Zn", "4i", 0.3334, 0, 0.3192], ["Zn", "4i", 0.4412, 0, 0.7815]], "relaxed_in": "r²SCAN", "starting_structure": "a calculated one from the Alexandria database"}, "ground_state": {"method": "r²SCAN", "program": "our DFT code", "energy_above_hull_meV_per_atom": 60, "magnetic_order": "ferromagnetic"}, "notes_on_the_results": {"notes": ["Within 1.5 eV of the Fermi level the density of states, per eV and atom and averaged over about 0.1 eV, is highest (0.76) at −0.85 eV. Within 1.5 eV of the Fermi level it is lowest (0.25) at +0.30 eV.", "The rest of the states lies in shells that aren't named, such as most elements' outer s, or in no orbital, as between the atoms. At the Fermi level it is so large that the named shells are a poor description. Most metals' empty p shells aren't projected on, so their neighbours' counts and shares take in part of that weight."]}, "run_times": {"this_property": ["Our DFT code, r²SCAN single point with density of states (9 atoms, 10×10×10 k-mesh, 18×18×18 k-mesh for the density of states, spin-polarised): 1.7 min on 16 vCPUs (AMD EPYC)."]}}